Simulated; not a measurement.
{"formula": "Pd5AuP2", "space_group": "Immm", "property": "orbital make-up of the electronic states", "method": {"name": "r²SCAN, with Löwdin's projections of the states", "program": "our DFT code", "known_error": "In our tests on 61 crystals, our DFT code and VASP agreed within 0.05 eV on a centre and 1 point on a share nine times in ten, but another choice of orbitals often changes a share by 10 to 60% of itself, and typically moves a centre by 0.1 eV, or by 0.3 for an early metal's d and 0.7 for a metal's p."}, "notes": ["Our DFT code projects the states on free atoms' orbitals, made orthogonal by Löwdin's method, and our own script averages over energy, so counts and shares are approximate.", "A shell's centre is the mean energy of the middle 80% of its filled states, over all its element's atoms, and its marks are the means around their 10% and 90% points. Its count includes its share of the bonds, so a formally empty shell has one too.", "Energies are from the Fermi level, and states are counted down to −12 eV, or −17 for P 3p. A shell may have gaps between its marks, so its centre is a mean and needn't be a level. Weight in a distant band can pull a mark far out, and the centre too.", "Densities of states are of both spins, and are converged to about 5%, except beside narrow peaks and in dips. Those at the Fermi level are averaged over about 0.1 eV, so beside a steep edge they take in its tail.", "The rest of the states lies in shells that aren't named, such as most elements' outer s, or in no orbital, as between the atoms. Most metals' empty p shells aren't projected on, so their neighbours' counts and shares take in part of that weight.", "These states are calculated without spin–orbit coupling, which would split Au 5d."], "values": {"filled_shells": {"Pd 4d": {"electrons_per_atom": 9.1, "centre_eV": -3.49, "lower_mark_eV": -5.8, "upper_mark_eV": -1.6}, "Au 5d": {"electrons_per_atom": 9.8, "centre_eV": -3.84, "lower_mark_eV": -5.1, "upper_mark_eV": -2.1}, "P 3p": {"electrons_per_atom": 3.4, "centre_eV": -5.35, "lower_mark_eV": -7.1, "upper_mark_eV": -0.8}}, "states_at_the_fermi_level_per_eV_per_atom": 0.39, "mean_states_per_eV_per_atom_in_ranges_from_the_fermi_level": {"−1.5 to 0 eV": 0.49, "−0.3 to 0 eV": 0.4, "0 to 0.3 eV": 0.35, "0 to 1.5 eV": 0.39}, "shares_at_the_fermi_level_percent": {"Pd 4d": 45, "P 3p": 34, "Au 5d": 2, "the rest": 19}, "states_at_the_fermi_level_per_eV_per_atom_of_its_element": {"Pd 4d": 0.29, "Au 5d": 0.076, "P 3p": 0.53}}, "structure": {"cell": {"a": 3.556, "b": 6.138, "c": 11.413}, "sites": [["Pd", "2a", 0, 0, 0], ["Pd", "8l", 0, 0.251, 0.3535], ["Au", "2d", 0.5, 0, 0.5], ["P", "4i", 0, 0, 0.2021]], "relaxed_in": "r²SCAN", "starting_structure": "a calculated one from the Alexandria database"}, "ground_state": {"method": "r²SCAN", "program": "our DFT code", "energy_above_hull_meV_per_atom": 35, "magnetic_order": "none"}, "notes_on_the_results": {"notes": ["Within 1.5 eV of the Fermi level the density of states, per eV and atom and averaged over about 0.1 eV, is highest (0.79) at the lower end of that range. Within 1.5 eV of the Fermi level it is lowest (0.31) at the upper end of that range."]}, "run_times": {"this_property": ["Our DFT code, r²SCAN single point with density of states (8 atoms, 11×11×11 k-mesh, 19×19×19 k-mesh for the density of states): 41 s on 16 vCPUs (AMD EPYC)."]}}